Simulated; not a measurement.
{"formula": "CoNi14Pd", "space_group": "Amm2", "property": "plasma frequency and Fermi velocity", "method": {"name": "r²SCAN", "program": "The DFT code and BoltzTraP2 26.3.1", "known_error": "In our tests on 28 metals, its plasma frequencies missed the measured ones by 13% in the median and were mostly too high, most of all in the magnets Fe and FeSn, at 1.7 and 2.6 times the measured."}, "notes": ["BoltzTraP2 interpolated the bands from 10403 irreducible k-points. The sums over the Fermi surface are at 300 K, without spin–orbit coupling. The plasma frequency is Drude's, unscreened. All electrons are taken to have one mean free path λ, which isn't calculated. Correlations that make electrons heavier are left out.", "These are the figures of the magnetic order that is given, and can change much with that order.", "The remaining notes are on the crystal's structure and ground state.", "r²SCAN puts the magnetic metals Cr, Fe and Co too low in energy beside many of their compounds, so one that has been made can seem unstable, most of all where that element is among its competing phases.", "r²SCAN can give a metal moments that are too large, or that the real one lacks, and can choose the wrong order."], "values": {"plasma_frequency_eV": 5.8, "rms_fermi_velocity_1e5_m_per_s": 3.5, "resistivity_times_mean_free_path_1e-16_ohm_m2": 7.6, "lowest_plasma_frequency_eV": 5.46, "highest_plasma_frequency_eV": 6.01, "resistivity_times_mean_free_path_along_best_axis_1e-16_ohm_m2": 6.98, "resistivity_times_mean_free_path_along_worst_axis_1e-16_ohm_m2": 9.15, "spin_polarisation_of_current_percent": 64}, "structure": {"cell": {"a": 8.132, "b": 4.984, "c": 8.603}, "sites": [["Co", "2a", 0, 0, 0], ["Ni", "2b", 0.5, 0, 0.1648], ["Ni", "2b", 0.5, 0, 0.6651], ["Ni", "4c", 0.2488, 0, 0.8323], ["Ni", "4c", 0.2559, 0, 0.3294], ["Ni", "4d", 0, 0.2489, 0.2481], ["Ni", "4e", 0.5, 0.2489, 0.9145], ["Ni", "8f", 0.2545, 0.2455, 0.0825], ["Pd", "2a", 0, 0, 0.4984]], "relaxed_in": "r²SCAN", "starting_structure": "a calculated one from the Alexandria database"}, "ground_state": {"method": "r²SCAN", "program": "dft", "energy_above_hull_meV_per_atom": 44, "magnetic_order": "ferromagnetic"}, "notes_on_the_results": {"notes": ["The plasma frequency is 6.01 eV along c, 5.92 along b and 5.46 along a, with a root mean square of 5.80.", "The resistivity times λ is 6.98 × 10⁻¹⁶ Ω m² along b, 7.04 along c and 9.15 along a, with a harmonic mean of 7.60.", "The mean plasma frequency is 5.26 eV for the majority spin and 2.46 eV for the minority spin, which add in squares. In these sums the two spins have 0.14 and 1.01 states per eV and atom, with root-mean-square velocities of 8.98 and 1.58 × 10⁵ m/s. With one relaxation time, the current's spin polarisation is 64%, in favour of the majority spin."]}, "run_times": {"this_property": ["r²SCAN single point with band energies, 78 runs (16 atoms, 1,200 k-points, spin-polarised): from 95 s (bands at 181 k-points) to 7.3 min (bands at 160 k-points) on 16 vCPUs, summing to 4.8 h.", "BoltzTraP2, band interpolation and Boltzmann transport, 4 runs (16 atoms): from 47 s (33 bands, 207 irreducible k-points) to 78 s (32 bands, 1,379 irreducible k-points) on 4 vCPUs, summing to 3.8 min.", "BoltzTraP2, band interpolation and Boltzmann transport, 2 runs (16 atoms, 33 bands): 2.1 min (3,726 irreducible k-points) and 8.2 min (10,403 irreducible k-points) on 32 vCPUs.", "Together these used 82 vCPU-hours."]}}